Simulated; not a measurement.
{"series": "Selective deposition: each precursor, with no inhibitor, on two surfaces. The first is bare Ru(0001), and the second is amorphous TiO₂ with 4.1 OH per nm²", "what_changes": "the precursor", "about": "These values are gathered from the members' own records, and the series may have further members that aren't given here. A pair of members is compared in the methods that have both. The methods disagree on it if two put it in opposite orders, each by more than any stated margin, and it's otherwise too close to tell if one is within that margin. Signs are counted likewise. A percentage is null where the mean size is within the margin. Agreement between methods doesn't show that they're right.", "quantities": [{"quantity": "log₁₀ of the precursor's uptake on the first surface over that on the second, at 250 °C", "methods_and_checks": ["Plane-wave PAW DFT, on periodic slabs. Learned potentials quenched any glass and proposed the poses and paths, and r²SCAN+rVV10 refined the lowest, so it gives the structures, bond lengths and charges. The other functionals' energies are single points on those structures, with hybrids only where the slab has a gap. A lower pose or path may exist, and only a few sorts of first reaction were searched. Rates are by transition-state theory, with the precursor at 10 Pa, and some vibrations only estimated. They can't exceed the collisions, so methods that reach that limit agree whatever their barriers. The precursor's uptake is how often an empty site gains it for at least a second. Where the bound molecule stays that long, every collision is assumed to count, less any that a calculated saddle before that state turns back. Otherwise it's the collisions times the chance of its likeliest reaction that leaves its central atom there. It has a range where a product can fall back or carry that atom off, or where the whole molecule, if it ignored its neighbours, would fill most sites but leaves within a second, as the further step that uses that state up takes a second or no time. Where r²SCAN+rVV10 has a by-product leave within that second, its calculated exit is the further step, and gives no range. A method that gives a member such a range has no value for it, so the tallies leave it out, and can overstate the agreement. An H that splits off on a metal is assumed not to return. rev-vdW-DF2 and optB88-vdW are close kin, so their agreement shows little. A star marks what is bound to the surface, and ·H a molecule or ligand that has taken up a hydrogen. This method's transition states missed our check against measurements: r²SCAN+rVV10 put 18 of 19, mostly of small molecules on silicon and metals, lower against the gas than experiments do, and was off by 0.38 eV on average (76% of their mean size, or 3.7 decades in a rate at 250 °C), and rev-vdW-DF2 by 0.30 eV (59%). A second check judged r²SCAN+rVV10's mean errors by pass marks that we fixed beforehand. Its measurements are mostly of small molecules, and its desorptions mostly of weakly bound ones, near 200 K. The 55 free-energy barriers to desorption from metals were 22% off, mostly too high, which passes, but is no better than guessing one value for all (rev-vdW-DF2 was 30% off, mostly too low, and misses). Without Au and Ag r²SCAN+rVV10's error is 32%, which would miss. The 31 on bare oxides and graphite were 18% off, which passes (rev-vdW-DF2 was 29% off, and misses). The 20 prefactors of desorption were 1.5 decades off, mostly too high, which only just passes, but is no better than guessing one value for all. The 16 free-energy barriers to a first reaction on metals were 26% off, mostly too low, which misses (rev-vdW-DF2 was 26% off, mostly too low, and misses). The 14 free-energy barriers to a layer's decomposition on metals were 51% off, mostly too high, which misses, and is no better than guessing one value for all (rev-vdW-DF2 was 50% off, and misses). The worst was four times too high, in a perfect layer that left its fragments no free site, and 3 more layers gave no value. The 10 chances that a precursor reacts at a collision were 4.2 decades off, too high in 8, which misses, and is no better than guessing one value for all (rev-vdW-DF2 was 4.0 decades off, too high in 8, and misses). About half of those references are our estimates from the dose that saturates a face, whereas the calculation is for its best site. The 12 chances that H₂ or CH₄ reacts at a collision with a metal were 1.6 decades off, too high in 12, which passes (rev-vdW-DF2 was 1.0 decades off, too high in 10, and passes). The 43 full layers' densities were 27% off, which misses. On metals the outcome was right for 42 of 43 molecules that react on heating, and 18 of 27 that leave whole, which misses. Another 5 of its slowest cases hadn't ended. No rate was checked for a precursor of Mo, Ru or Hf, on a native oxide, or for any precursor on a layer. Such calculations failed our test of whether they predict a measured selectivity. A kinetic rule, which we fixed beforehand, turned their energies into a call of growth on one surface, on the other, or with no selectivity. It was right for 22 of 50 published cases (44%), where always saying “no selectivity” is right for 25. Of the 25 selective cases it got 6 and had 3 backwards, and it called 9 of the other 25 selective. Where all the functionals agreed it was right for 19 of 38. On 24 further cases it got 11, as does that same guess. This tests the slabs, the energies and that rule together, and says nothing of any one energy's accuracy. The simpler comparisons of rates that are given here weren't tested themselves, and neither they nor the methods' agreement should be read as a forecast of whether or where a film grows. Each surface is one small, ideal patch, which is taken to stay as it is. A rate is that of the most reactive site that was found, however scarce, so a face with few such sites can seem as reactive as one with many. Steps, grain boundaries, dirt, later reactions, the precursor's decomposition in the gas and the growth of nuclei are left out, so a ratio of first steps' rates isn't a film's selectivity."], "members": [{"member": "Ru(C₆H₆)(chd) [(benzene)(1,3-cyclohexadiene)ruthenium]", "note": "By r²SCAN+rVV10, on Ru(0001) the precursor binds by 4.0 eV and stays, and is assumed to be taken up at every collision, which is an upper limit, as any barrier on its way in is left out. On Ru(0001) its bound state already has a bond far longer than in the gas, and so is partly reacted. On TiO₂ the precursor is taken up by reacting (O–H* + Ru(C₆H₆)(chd) → O–Ru(C₆H₆)(chd·H)*), at about 10^-3 s⁻¹, or at about 10^4 s⁻¹ if that product, which can fall back, is used up at once. On TiO₂ that reaction may have an easier way than the one that is given, so the rate may be too low. Its calculated uptake is left undecided between the two by r²SCAN+rVV10 and optB88-vdW, but at least tenfold faster on Ru(0001) by rev-vdW-DF2. Its binding on Ru(0001) has these doubts. The bound molecule comes within 2.1 Å of its periodic image, so its energy includes that contact. The bound molecule has a bond far longer than in the gas (Ru–C, by 113%), so it's only loosely called whole. Its binding, and the barriers that count from it, are those of a molecule that has already opened or partly come apart. Its binding on TiO₂ has these doubts. "}, {"member": "Ru(EtCp)(NC₄H₄) [(ethylcyclopentadienyl)(pyrrolyl)ruthenium]", "note": "By r²SCAN+rVV10, on Ru(0001) the precursor binds by 4.4 eV and stays, and is assumed to be taken up at every collision, which is an upper limit, as any barrier on its way in is left out. On Ru(0001) its bound state already has a bond far longer than in the gas, and so is partly reacted. On TiO₂ the precursor is taken up by reacting (O–H* + Ru(EtCp)(NC₄H₄) → O–Ru(EtCp)* + pyrrole), at about 10^4 s⁻¹. Its calculated uptake is within tenfold on the two by r²SCAN+rVV10 and optB88-vdW, but left undecided between the two by rev-vdW-DF2. It's over 1 s⁻¹ on both by all 3 methods. Its binding on Ru(0001) has these doubts. The bound molecule comes within 2.4 Å of its periodic image, so its energy includes that contact. The bound molecule has a bond far longer than in the gas (Ru–C, by 99%), so it's only loosely called whole. Its binding, and the barriers that count from it, are those of a molecule that has already opened or partly come apart.", "r²SCAN+rVV10": 0.2, "optB88-vdW": 0.0}, {"member": "Ru(EtCp)(dmpd) [(2,4-dimethylpentadienyl)(ethylcyclopentadienyl)ruthenium]", "note": "By r²SCAN+rVV10, on Ru(0001) the precursor binds by 3.2 eV and stays, and is assumed to be taken up at every collision, which is an upper limit, as any barrier on its way in is left out. On Ru(0001) its bound state already has a bond far longer than in the gas, and so is partly reacted. On TiO₂ the precursor is taken up by reacting (O–H* + Ru(EtCp)(dmpd) → O–Ru(EtCp)* + Hdmpd), at about 10^2 s⁻¹. On TiO₂ part of that reaction's way has no calculated top, so the rate may be too high. On TiO₂ that reaction may have an easier way than the one that is given, so the rate may be too low. Its calculated uptake is at least tenfold faster on Ru(0001) by r²SCAN+rVV10 and rev-vdW-DF2, but within tenfold on the two by optB88-vdW. It's over 1 s⁻¹ on both by all 3 methods. Its binding on Ru(0001) has these doubts. The bound molecule comes within 2.5 Å of its periodic image, so its energy includes that contact. The bound molecule has a bond far longer than in the gas (Ru–C, by 100%), so it's only loosely called whole. Its binding, and the barriers that count from it, are those of a molecule that has already opened or partly come apart. Its reaction on TiO₂ has these doubts. Another proposed path, which might be lower, came to nothing in DFT. Its rate, and any one energy for its whole equation, let the by-product leave as the product takes its settled form, which has more bonds to the face. No barrier to that was searched for, so the rate is an upper limit.", "r²SCAN+rVV10": 1.7, "rev-vdW-DF2": 3.1, "optB88-vdW": 0.1}, {"member": "Ru(EtCp)₂ [bis(ethylcyclopentadienyl)ruthenium]", "note": "By r²SCAN+rVV10, on Ru(0001) the precursor binds by 3.2 eV and stays, and is assumed to be taken up at every collision, which is an upper limit, as any barrier on its way in is left out. On Ru(0001) its bound state already has a bond far longer than in the gas, and so is partly reacted. On TiO₂ the precursor is taken up by reacting (O–H* + Ru(EtCp)₂ → O–Ru(EtCp)* + EtCpH), at about 10^-7 s⁻¹. Its calculated uptake is at least tenfold faster on Ru(0001) by all 3 methods. Its binding on Ru(0001) has these doubts. The bound molecule comes within 2.3 Å of its periodic image, so its energy includes that contact. The bound molecule has a bond far longer than in the gas (Ru–C, by 114%), so it's only loosely called whole. Its binding, and the barriers that count from it, are those of a molecule that has already opened or partly come apart.", "r²SCAN+rVV10": 11.3, "rev-vdW-DF2": 11.6, "optB88-vdW": 9.4}, {"member": "Ru(PhEt)(Et-chd) [(1-ethyl-1,4-cyclohexadiene)(ethylbenzene)ruthenium]", "note": "By r²SCAN+rVV10, on Ru(0001) the precursor binds by 3.4 eV and stays, and is assumed to be taken up at every collision, which is an upper limit, as any barrier on its way in is left out. On Ru(0001) its bound state already has a bond far longer than in the gas, and so is partly reacted. On TiO₂ the precursor is taken up by reacting (Ru(PhEt)(Et-chd) → Ru(PhEt)* + Et-chd), at very roughly 10^-2 s⁻¹, or at about 10^2 s⁻¹ if the product of another path (O–H* + Ru(PhEt)(Et-chd) → O–Ru(PhEt)(Et-chd·H)*), which can fall back, is used up at once. On TiO₂ the top is approximate, so the rate is rough. On TiO₂ part of that reaction's way has no calculated top, so the rate may be too high. On TiO₂ that reaction may have an easier way than the one that is given, so the rate may be too low. Its calculated uptake is at least tenfold faster on Ru(0001) by r²SCAN+rVV10 and rev-vdW-DF2, but left undecided between the two by optB88-vdW. It's over 1 s⁻¹ on both by optB88-vdW. Its binding on Ru(0001) has these doubts. The bound molecule comes within 2.3 Å of its periodic image, so its energy includes that contact. The bound molecule has a bond far longer than in the gas (Ru–C, by 91%), so it's only loosely called whole. Its binding, and the barriers that count from it, are those of a molecule that has already opened or partly come apart. Its binding on TiO₂ has these doubts. The bound molecule comes within 2.6 Å of its periodic image, so its energy includes that contact. Its reaction on TiO₂ has these doubts. Its top is the highest structure on the lowest way through all that DFT's search calculated, and may be no true saddle. A stretch of that way, between two like minima, has no located saddle, and a higher one may lie there."}, {"member": "Ru(acac)₂(CO)₂ [bis(acetylacetonato)dicarbonylruthenium]", "note": "By r²SCAN+rVV10, on Ru(0001) the precursor binds by 4.3 eV and stays, and is assumed to be taken up at every collision, which is an upper limit, as any barrier on its way in is left out. On Ru(0001) its bound state already has a bond far longer than in the gas, and so is partly reacted. On TiO₂ the precursor is taken up by reacting (Ru(acac)₂(CO)₂ → Ru(acac)₂(CO)* + CO), at about 10^-6 s⁻¹, or at about 10^3 s⁻¹ if the product of another path (Ru(acac)₂(CO)₂ → Ru(acac)(CO)₂* + acac*), which can fall back, is used up at once. Its calculated uptake is at least tenfold faster on Ru(0001) by r²SCAN+rVV10 and rev-vdW-DF2, but left undecided between the two by optB88-vdW. Its binding on Ru(0001) has these doubts. The bound molecule has a bond far longer than in the gas (Ru–O, by 116%), so it's only loosely called whole. Its binding, and the barriers that count from it, are those of a molecule that has already opened or partly come apart. Its binding on TiO₂ has these doubts. The lowest pose, at -1.58 eV in r²SCAN+rVV10, has one of the molecule's own bonds open. It isn't taken as the bound molecule, as a reaction's path opens such a bond on its way. That can be easy, and a molecule that settles in that pose is held more firmly, and may face higher barriers, than is given. D3's coefficients for Ru switch near these structures, by a step of about 0.13 eV for each such atom, so HSE06-D3(BJ)'s values are less sure."}, {"member": "Ru(acac)₃ [tris(acetylacetonato)ruthenium]", "note": "By r²SCAN+rVV10, on Ru(0001) the precursor binds by 4.9 eV and stays, and is assumed to be taken up at every collision, which is an upper limit, as any barrier on its way in is left out. On Ru(0001) its bound state already has a bond far longer than in the gas, and so is partly reacted. On TiO₂ the precursor is taken up by reacting (O–H* + Ru(acac)₃ → O–Ru(acac)₂* + Hacac), at about 10^-2 s⁻¹. On TiO₂ part of that reaction's way has no calculated top, so the rate may be too high. Its calculated uptake is at least tenfold faster on Ru(0001) by all 3 methods. Its binding on Ru(0001) has these doubts. The bound molecule comes within 2.9 Å of its periodic image, so its energy includes that contact. The bound molecule has a bond far longer than in the gas (Ru–O, by 118%), so it's only loosely called whole. Its binding, and the barriers that count from it, are those of a molecule that has already opened or partly come apart. Its binding on TiO₂ has these doubts. The lowest pose, at -1.76 eV in r²SCAN+rVV10, has one of the molecule's own bonds open. It isn't taken as the bound molecule, as a reaction's path opens such a bond on its way. That can be easy, and a molecule that settles in that pose is held more firmly, and may face higher barriers, than is given. D3's coefficients for Ru switch near these structures, by a step of about 0.11 eV for each such atom, so HSE06-D3(BJ)'s values are less sure. Its reaction on TiO₂ has these doubts. One of its bonds parts where no saddle was located, so its saddle is that of another stage. Its rate, and any one energy for its whole equation, let the by-product leave as the product takes its settled form, which has more bonds to the face. No barrier to that was searched for, so the rate is an upper limit.", "rev-vdW-DF2": 9.2, "optB88-vdW": 4.5}, {"member": "Ru(chd)(CO)₃ [tricarbonyl(1,3-cyclohexadiene)ruthenium]", "note": "By r²SCAN+rVV10, on Ru(0001) the precursor binds by 4.2 eV and stays, and is assumed to be taken up at every collision, which is an upper limit, as any barrier on its way in is left out. On TiO₂ the precursor is taken up by reacting (O–H* + Ru(chd)(CO)₃ → O–Ru(CO)₃(chd·H)*), at about 10^-7 s⁻¹, or at about 10^-2 s⁻¹ if that product, which can fall back, is used up at once. Its calculated uptake is at least tenfold faster on Ru(0001) by all 3 methods."}, {"member": "Ru(dmbd)(CO)₃ [tricarbonyl(2,3-dimethylbutadiene)ruthenium]", "note": "By r²SCAN+rVV10, on Ru(0001) the precursor binds by 4.1 eV and stays, and is assumed to be taken up at every collision, which is an upper limit, as any barrier on its way in is left out. On TiO₂ the precursor is taken up by reacting (Ru(dmbd)(CO)₃ → Ru(dmbd)(CO)₂* + CO), at about 10^-9 s⁻¹, or at about 10^0 s⁻¹ if the product of another path (O–H* + Ru(dmbd)(CO)₃ → O–Ru(CO)₃(dmbd·H)*), which can fall back, is used up at once. Its calculated uptake is at least tenfold faster on Ru(0001) by all 3 methods."}, {"member": "Ru(dmpd)₂ [bis(2,4-dimethylpentadienyl)ruthenium]", "note": "By r²SCAN+rVV10, on Ru(0001) the precursor binds by 3.7 eV and stays, and is assumed to be taken up at every collision, which is an upper limit, as any barrier on its way in is left out. On Ru(0001) its bound state already has a bond far longer than in the gas, and so is partly reacted. On TiO₂ the precursor is taken up by reacting (O–H* + Ru(dmpd)₂ → O–Ru(dmpd)* + Hdmpd), at about 10^3 s⁻¹. On TiO₂ part of that reaction's way has no calculated top, so the rate may be too high. Its calculated uptake is at least tenfold faster on Ru(0001) by r²SCAN+rVV10 and rev-vdW-DF2, but within tenfold on the two by optB88-vdW. It's over 1 s⁻¹ on both by all 3 methods. Its binding on Ru(0001) has these doubts. The bound molecule comes within 2.5 Å of its periodic image, so its energy includes that contact. The bound molecule has a bond far longer than in the gas (Ru–C, by 91%), so it's only loosely called whole. Its binding, and the barriers that count from it, are those of a molecule that has already opened or partly come apart. Its reaction on TiO₂ has these doubts. Its rate, and any one energy for its whole equation, let the by-product leave as the product takes its settled form, which has more bonds to the face. No barrier to that was searched for, so the rate is an upper limit.", "r²SCAN+rVV10": 1.3, "rev-vdW-DF2": 2.8, "optB88-vdW": 0.1}, {"member": "Ru(tmm)(CO)₃ [tricarbonyl(trimethylenemethane)ruthenium]", "note": "By r²SCAN+rVV10, on Ru(0001) the precursor binds by 4.2 eV and stays, and is assumed to be taken up at every collision, which is an upper limit, as any barrier on its way in is left out. On Ru(0001) its bound state already has a bond far longer than in the gas, and so is partly reacted. On TiO₂ the precursor is taken up by reacting (O–H* + Ru(tmm)(CO)₃ → O–Ru(CO)₃(tmm·H)*), at about 10^-4 s⁻¹. Its calculated uptake is at least tenfold faster on Ru(0001) by all 3 methods. Its binding on Ru(0001) has these doubts. The bound molecule has a bond far longer than in the gas (Ru–C, by 61%), so it's only loosely called whole. Its binding, and the barriers that count from it, are those of a molecule that has already opened or partly come apart. Its reaction on TiO₂ has these doubts. Its reaction energy is that of a lower form of the product, to which no way was calculated.", "r²SCAN+rVV10": 8.3, "rev-vdW-DF2": 8.9, "optB88-vdW": 6.5}, {"member": "RuCpEt(CO)₂ [dicarbonyl(cyclopentadienyl)(ethyl)ruthenium]", "note": "By r²SCAN+rVV10, on Ru(0001) the precursor binds by 3.2 eV and stays, and is assumed to be taken up at every collision, which is an upper limit, as any barrier on its way in is left out. On TiO₂ the precursor is taken up by reacting (O–H* + RuCpEt(CO)₂ → O–Ru(C₅H₅)(CO)₂* + C₂H₆), at about 10^-3 s⁻¹. Its calculated uptake is at least tenfold faster on Ru(0001) by all 3 methods. Its binding on TiO₂ has these doubts. D3's coefficients for Ru switch near these structures, by a step of about 0.11 eV for each such atom, so HSE06-D3(BJ)'s values are less sure.", "r²SCAN+rVV10": 7.0, "rev-vdW-DF2": 7.5, "optB88-vdW": 4.6}, {"member": "RuO₄ [ruthenium tetroxide]", "note": "By r²SCAN+rVV10, on Ru(0001) the precursor binds by 4.8 eV and stays, and is assumed to be taken up at every collision, which is an upper limit, as any barrier on its way in is left out. On TiO₂ the precursor is taken up by reacting (O–H* + RuO₄ → O–RuO₃(OH)*), at under 10^-10 s⁻¹, or at about 10^-6 s⁻¹ if that product, which can fall back, is used up at once. Its calculated uptake is at least tenfold faster on Ru(0001) by all 3 methods. Its binding on Ru(0001) has these doubts. The search for poses also met a reacted state (RuO₄ → RuO₂* + O* + O*) at about -6.7 eV in r²SCAN+rVV10, below the bound molecule and every product on the surface that is given. No path to it is given, so the molecule may be held more firmly than these values and rates suggest. One of its paths starts from a minimum at about -5.3 eV in r²SCAN+rVV10, which lies below the bound molecule but wasn't counted as whole. A molecule that settles there is held more firmly, and may face higher barriers, than is given. Its binding on TiO₂ has these doubts. D3's coefficients for Ru switch near these structures, by a step of about 0.08 eV for each such atom, so HSE06-D3(BJ)'s values are less sure."}, {"member": "Ti(NMe₂)₄ [tetrakis(dimethylamido)titanium]", "note": "By r²SCAN+rVV10, on Ru(0001) the precursor binds by 3.7 eV and stays, and is assumed to be taken up at every collision, which is an upper limit, as any barrier on its way in is left out. On TiO₂ the precursor is taken up by reacting (O–H* + Ti(NMe₂)₄ → O–Ti(NMe₂)₃* + HNMe₂), at about 10^4 s⁻¹. On TiO₂ DFT didn't search for a barrier on the way to that path's start, so the rate may be too high. Its calculated uptake is within tenfold on the two by all 3 methods. It's over 1 s⁻¹ on both by all 3 methods. Its binding on Ru(0001) has these doubts. The bound molecule comes within 3.0 Å of its periodic image, so its energy includes that contact.", "r²SCAN+rVV10": 0.0, "rev-vdW-DF2": 0.0, "optB88-vdW": 0.0}, {"member": "TiCl₄ [titanium tetrachloride]", "note": "By r²SCAN+rVV10, on Ru(0001) the precursor binds by 3.5 eV and stays, and is assumed to be taken up at every collision, which is an upper limit, as any barrier on its way in is left out. On TiO₂ the precursor is taken up by reacting (O–H* + TiCl₄ → O–TiCl₃* + HCl), at about 10^4 s⁻¹. On TiO₂ part of that reaction's way has no calculated top, so the rate may be too high. Its calculated uptake is within tenfold on the two by all 3 methods. It's over 1 s⁻¹ on both by all 3 methods. Its binding on TiO₂ has these doubts. The bound molecule has a bond far longer than in the gas (Ti–Cl, by 22%), so it's only loosely called whole. Its reaction on TiO₂ has these doubts. One of its bonds parts where no saddle was located, so its saddle is that of another stage.", "r²SCAN+rVV10": 0.0, "rev-vdW-DF2": 0.0, "optB88-vdW": 0.0}]}, {"quantity": "the precursor's binding energy on the first clean surface less that on the second, in eV, which is negative where the first binds it more strongly"}]}